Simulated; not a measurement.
{"material": "amorphous SiO₂/largely crystalline HfO₂ with an oxide layer of Ce, at 3.6×10¹⁴ cations/cm²", "family": "thinner and thicker dipole layers between amorphous silica and largely crystalline hafnia", "design": {"dopant": "Ce", "codopant": null, "share": 50, "cations": 4}, "added_cations_1e14_per_cm2": {"Ce": 3.63}, "method": "Learned potentials made this structure. NEP89 quenched the two films, and PET-MAD relaxed them, and then, with every mass set to 25 u, melted the middle of the stack at 5000 K, held it at 3200 K for 4.5 ps, cooled it to 1400 K in 9 ps and then to 100 K, and relaxed it. r²SCAN at 500 eV (PAW, Γ point, dipole correction) then relaxed it for up to 12 steps, towards 0.12 eV/Å. Atoms tagged 0 stayed where the potentials put them, and those tagged 2 moved as one body. The undoped stacks' and crystalline oxides' values were calculated beforehand in the DFT code, with the same PAW files. A threshold shift is the vacuum step of a blank, which is the same stack with a layer of HfO₂, less this stack's. The blank's layer has as many cations as this one. What HSE06 adds to the blank is taken from a blank with eight. No cell was tested for whether bonds still join the silica to the hafnia.", "check_against_measurements": "At this dose the method failed its check. With La, Al and Y, mean shifts from the blank were 0.165 V off, where predicting no shift gives 0.166, though the three came out in the measured order. From the stack with no layer, which wasn't the check's zero, they were 0.05 V off. The measured values were interpolated or scaled from other doses, and the other elements and quantities are unchecked at this one. No measured shift was compared for Ce.", "limits": "There is no silicon channel, gate metal or fixed charge, and the layer was put at the interface by hand. The potentials have no explicit long-range electrostatics. PET-MAD's energies favour large dipoles more than r²SCAN's do, so it probably exaggerates differences between layers. The slab's free faces can set its gap. The melt's height is fixed by an assumed volume for each oxide, which the added thickness mostly repeats.", "note": "This is one small glass. Its step scatters from glass to glass by 0.6 to 1.2 V, depending on the layer, so only the mean of many is a prediction. A state's shares are as the DFT code divides it among the atoms, and another division would give other shares.", "zero_of_the_shifts": "The blank only adds HfO₂ to HfO₂, which should shift nothing, yet its vacuum step lies 0.21 ± 0.05 V from that of the stack with no layer, for an unknown cause. So the zero of these shifts is unsure by about that much, and those from the blank were mostly more negative than the measured ones.", "threshold_shift_of_all_cells_V": {"mean": -0.343, "standard_error": 0.061, "cells": 125, "mean_from_the_stack_with_no_layer": -0.133}, "r2SCAN": {"vacuum_step_hafnia_less_silica_eV": -1.425, "slab_gap_eV": 1.341, "highest_filled_state_shares": {"O": 0.92, "Si": 0.0, "Hf": 0.05, "Ce": 0.03}, "lowest_empty_state_shares": {"O": 0.04, "Si": 0.0, "Hf": 0.0, "Ce": 0.96}, "threshold_shift_V": 0.054, "largest_force_left_eV_per_angstrom": 0.111, "dopants": {"Ce": {"effective_coordination_number": 4.34, "oxygen_bond_angstrom": 2.19, "share_of_its_oxygens_on_Si": 0.33, "share_of_its_oxygens_on_Hf": 0.6}}, "Si_O_Si_bridges": 44, "oxygens_on_one_Si": 8, "O_O_bonds": 0}, "structure_from_the_learned_potentials": {"cell_angstrom": [10.5, 10.5, 28.0], "elements": "O O O O O O O O O Si O O Si Si O Si Si Si O O O O O O O Si O O O O O Si O O O O O O O O O O Si Si Si O Si O O O Si O O O Si Si O O Si Si Si O Si O Si Si O O Si O Si Si O Hf O O O O O O O Hf Hf O O O Hf Hf O Hf O O O Hf Hf O Hf O O O Hf O O O O O O Hf O O O O Hf O O Hf O Hf Hf O O O O Hf O Hf O O O O O Hf O Hf Hf O Hf Hf O Hf O Hf O O Ce O O Ce Ce O O O O Ce O O", "tags": "100100010010101110101101110110001101111000110010000000101110111110110000222121121221112121122211111112121211212221111122122112111222221221222122111111111111", "positions_angstrom": [[4.368, 2.961, 8.832], [7.977, 2.748, 6.882], [0.426, 9.484, 7.465], [1.565, 1.712, 12.884], [2.584, 2.646, 5.755], [4.185, 0.449, 6.216], [9.515, 9.741, 5.278], [1.582, 5.798, 9.888], [2.039, 4.202, 7.781], [7.746, 1.691, 8.078], [0.491, 0.692, 10.667], [6.371, 1.012, 7.621], [3.202, 1.816, 9.158], [0.568, 9.525, 5.838], [7.63, 6.082, 15.136], [5.102, 4.362, 9.356], [1.376, 7.066, 10.854], [9.56, 9.828, 8.252], [6.452, 10.172, 10.235], [1.297, 8.131, 5.341], [8.387, 6.077, 10.228], [3.982, 0.513, 9.734], [8.597, 4.931, 5.641], [10.389, 7.143, 11.483], [7.449, 2.092, 9.606], [9.219, 3.542, 12.478], [0.085, 3.268, 6.253], [7.714, 3.562, 11.858], [4.447, 8.527, 10.524], [8.351, 9.051, 7.497], [9.152, 0.88, 8.082], [5.559, 10.349, 6.874], [5.759, 3.485, 13.667], [0.834, 0.787, 17.211], [2.138, 6.81, 7.517], [2.288, 2.459, 10.344], [9.5, 9.374, 9.822], [5.934, 1.742, 11.726], [2.497, 7.204, 12.081], [9.245, 4.48, 8.225], [2.243, 1.184, 7.907], [7.773, 6.522, 7.592], [8.975, 6.335, 11.692], [3.065, 8.619, 11.361], [9.147, 3.828, 6.716], [1.614, 5.299, 5.458], [6.116, 3.342, 12.111], [8.038, 7.598, 5.255], [1.598, 0.23, 5.505], [6.657, 4.666, 8.852], [1.607, 3.85, 6.263], [4.051, 5.562, 8.775], [10.165, 6.702, 6.621], [6.602, 9.758, 5.734], [7.072, 1.046, 10.803], [1.216, 6.734, 6.182], [10.364, 3.084, 11.416], [3.908, 5.462, 18.363], [5.011, 9.76, 9.641], [2.69, 1.112, 6.338], [7.342, 7.368, 14.187], [1.828, 8.516, 10.24], [9.78, 10.26, 11.181], [3.122, 9.804, 12.406], [1.09, 2.015, 11.362], [8.066, 5.465, 8.772], [5.261, 4.22, 10.998], [8.448, 0.647, 11.541], [8.619, 6.443, 6.219], [5.19, 9.317, 8.106], [2.451, 5.576, 8.529], [8.099, 9.102, 5.885], [5.638, 4.02, 20.927], [4.168, 7.521, 22.315], [2.873, 2.274, 22.69], [6.265, 0.3, 17.052], [5.315, 9.271, 22.74], [6.771, 4.08, 17.021], [9.478, 5.132, 12.617], [8.168, 4.022, 20.737], [1.277, 2.299, 19.171], [6.755, 5.771, 21.218], [1.504, 2.274, 21.215], [8.617, 0.795, 15.735], [0.596, 6.375, 14.74], [1.078, 5.915, 19.117], [1.505, 9.273, 21.213], [2.282, 5.942, 17.221], [0.066, 2.271, 22.741], [5.154, 0.627, 18.701], [10.185, 9.632, 12.619], [2.874, 9.276, 22.687], [2.872, 5.777, 22.689], [4.168, 0.521, 22.317], [0.0, 4.01, 18.728], [5.465, 0.841, 14.538], [5.299, 3.833, 18.473], [6.428, 2.217, 19.129], [9.303, 2.487, 18.448], [2.309, 1.697, 15.414], [1.926, 9.442, 16.997], [2.918, 7.523, 20.73], [3.373, 7.915, 17.604], [5.313, 5.77, 22.74], [3.947, 2.383, 18.984], [8.123, 5.774, 22.694], [3.358, 0.232, 17.749], [7.869, 9.673, 16.643], [0.388, 4.023, 20.928], [0.934, 9.258, 19.035], [0.389, 7.523, 20.927], [0.067, 9.272, 22.74], [9.419, 7.522, 22.32], [9.315, 2.755, 13.878], [4.549, 2.853, 16.698], [7.53, 5.991, 17.145], [3.334, 6.134, 15.566], [4.42, 7.72, 15.555], [4.167, 4.02, 22.318], [8.168, 0.522, 20.736], [0.897, 7.546, 17.094], [8.125, 2.274, 22.695], [8.17, 7.521, 20.736], [2.594, 2.156, 17.454], [3.265, 9.315, 15.345], [6.756, 2.273, 21.22], [5.707, 9.204, 19.19], [0.646, 9.64, 15.317], [9.257, 5.507, 18.162], [2.918, 0.523, 20.732], [5.64, 0.523, 20.928], [9.421, 0.521, 22.319], [0.39, 0.522, 20.924], [1.504, 5.774, 21.214], [4.914, 7.349, 18.813], [5.315, 2.271, 22.745], [6.756, 9.272, 21.217], [10.174, 0.776, 18.859], [5.642, 7.521, 20.927], [9.418, 4.022, 22.322], [8.124, 9.275, 22.693], [10.161, 7.529, 18.636], [2.916, 4.023, 20.734], [0.066, 5.773, 22.743], [0.042, 1.2, 14.832], [8.912, 9.925, 18.298], [8.176, 8.613, 14.852], [6.424, 2.385, 15.532], [3.506, 0.772, 13.901], [8.049, 7.234, 12.677], [5.771, 7.701, 14.093], [1.442, 4.033, 17.239], [5.884, 7.403, 16.991], [0.028, 7.94, 14.007], [6.383, 5.825, 19.043], [8.543, 7.749, 17.411]]}, "structure_after_r2SCAN": {"cell_angstrom": [10.5, 10.5, 28.0], "elements": "O O O O O O O O O Si O O Si Si O Si Si Si O O O O O O O Si O O O O O Si O O O O O O O O O O Si Si Si O Si O O O Si O O O Si Si O O Si Si Si O Si O Si Si O O Si O Si Si O Hf O O O O O O O Hf Hf O O O Hf Hf O Hf O O O Hf Hf O Hf O O O Hf O O O O O O Hf O O O O Hf O O Hf O Hf Hf O O O O Hf O Hf O O O O O Hf O Hf Hf O Hf Hf O Hf O Hf O O Ce O O Ce Ce O O O O Ce O O", "tags": "100100010010101110101101110110001101111000110010000000101110111110110000222121121221112121122211111112121211212221111122122112111222221221222122111111111111", "positions_angstrom": [[4.393, 2.968, 8.761], [7.977, 2.748, 6.882], [0.426, 9.484, 7.465], [1.536, 1.913, 12.727], [2.584, 2.646, 5.755], [4.185, 0.449, 6.216], [9.515, 9.741, 5.278], [1.652, 5.858, 9.912], [2.039, 4.202, 7.781], [7.746, 1.691, 8.078], [0.359, 0.91, 10.561], [6.371, 1.012, 7.621], [3.218, 1.849, 9.114], [0.568, 9.525, 5.838], [7.85, 6.63, 14.842], [5.094, 4.376, 9.298], [1.481, 7.168, 10.836], [9.56, 9.828, 8.252], [6.47, 10.233, 10.227], [1.297, 8.131, 5.341], [8.448, 6.164, 10.169], [4.005, 0.563, 9.717], [8.597, 4.931, 5.641], [10.51, 7.213, 11.461], [7.488, 2.109, 9.604], [9.19, 3.792, 12.356], [0.085, 3.268, 6.253], [7.73, 3.722, 11.653], [4.505, 8.59, 10.547], [8.351, 9.051, 7.497], [9.152, 0.88, 8.082], [5.559, 10.349, 6.874], [5.824, 3.728, 13.526], [1.001, 1.276, 16.866], [2.138, 6.81, 7.517], [2.291, 2.56, 10.25], [9.528, 9.4, 9.826], [5.977, 1.853, 11.703], [2.566, 7.359, 12.081], [9.245, 4.48, 8.225], [2.243, 1.184, 7.907], [7.773, 6.522, 7.592], [9.031, 6.573, 11.601], [3.108, 8.767, 11.342], [9.147, 3.828, 6.716], [1.614, 5.299, 5.458], [6.158, 3.482, 11.988], [8.038, 7.598, 5.255], [1.598, 0.23, 5.505], [6.657, 4.666, 8.852], [1.607, 3.85, 6.263], [4.051, 5.562, 8.775], [10.165, 6.702, 6.621], [6.602, 9.758, 5.734], [7.108, 1.084, 10.813], [1.216, 6.734, 6.182], [10.38, 3.37, 11.322], [4.098, 5.977, 17.911], [5.037, 9.805, 9.631], [2.69, 1.112, 6.338], [7.482, 7.901, 13.896], [1.908, 8.609, 10.186], [9.813, 10.325, 11.158], [3.156, 10.024, 12.298], [1.028, 2.212, 11.22], [8.066, 5.465, 8.772], [5.197, 4.273, 10.933], [8.448, 0.645, 11.596], [8.619, 6.443, 6.219], [5.19, 9.317, 8.106], [2.451, 5.576, 8.529], [8.099, 9.102, 5.885], [5.876, 4.564, 20.557], [4.407, 8.065, 21.944], [3.111, 2.818, 22.319], [6.477, 0.789, 16.832], [5.553, 9.814, 22.37], [6.921, 4.594, 16.664], [9.341, 5.378, 12.631], [8.406, 4.566, 20.367], [1.452, 2.794, 18.817], [6.993, 6.314, 20.848], [1.742, 2.817, 20.844], [8.836, 1.152, 15.649], [0.975, 6.534, 14.857], [1.283, 6.452, 18.73], [1.743, 9.816, 20.842], [2.36, 6.452, 16.699], [0.304, 2.814, 22.371], [5.302, 1.174, 18.419], [10.387, 9.684, 12.51], [3.112, 9.819, 22.317], [3.11, 6.32, 22.318], [4.406, 1.064, 21.947], [0.213, 4.533, 18.376], [5.642, 1.151, 14.385], [5.444, 4.376, 18.129], [6.608, 2.757, 18.775], [9.51, 2.995, 18.063], [2.535, 2.108, 15.098], [2.145, 9.957, 16.71], [3.156, 8.066, 20.36], [3.532, 8.41, 17.249], [5.551, 6.314, 22.37], [4.097, 2.942, 18.673], [8.361, 6.317, 22.323], [3.545, 0.759, 17.444], [8.007, 10.042, 16.456], [0.626, 4.567, 20.558], [1.224, 9.785, 18.71], [0.627, 8.066, 20.557], [0.305, 9.816, 22.37], [9.657, 8.066, 21.95], [9.225, 2.986, 13.745], [4.766, 3.259, 16.41], [7.711, 6.46, 16.852], [3.632, 6.647, 15.208], [4.641, 8.254, 15.264], [4.405, 4.563, 21.948], [8.407, 1.066, 20.365], [1.028, 8.12, 16.735], [8.363, 2.818, 22.324], [8.408, 8.065, 20.365], [2.792, 2.671, 17.101], [3.464, 9.827, 15.056], [6.994, 2.816, 20.85], [5.852, 9.728, 18.858], [0.847, 10.01, 15.028], [9.43, 6.002, 17.864], [3.156, 1.066, 20.361], [5.878, 1.066, 20.557], [9.659, 1.064, 21.948], [0.628, 1.066, 20.553], [1.742, 6.317, 20.844], [5.05, 7.851, 18.473], [5.553, 2.815, 22.374], [6.994, 9.815, 20.847], [10.344, 1.288, 18.516], [5.88, 8.065, 20.556], [9.656, 4.565, 21.951], [8.362, 9.818, 22.322], [10.343, 8.1, 18.32], [3.154, 4.566, 20.363], [0.304, 6.316, 22.372], [0.197, 1.53, 14.608], [9.218, 10.215, 18.084], [8.284, 9.154, 14.58], [6.675, 2.726, 15.342], [3.734, 1.149, 13.607], [8.166, 7.662, 12.416], [5.918, 8.211, 13.758], [1.638, 4.506, 16.886], [6.128, 8.011, 16.687], [0.16, 8.113, 14.121], [6.562, 6.357, 18.692], [8.793, 8.177, 17.0]]}, "run_times": ["melt and quench of 2 cells with the learned potential PET-MAD, 64 runs (156 atoms): 2,606 to 5,207 s each on 4 vCPUs (AMD EPYC, Intel Xeon).", "r²SCAN relaxation, 128 runs (156 atoms): 310 to 4,120 s each on 16 vCPUs (AMD EPYC, Intel Xeon).", "HSE06 single point, 4 runs (156 atoms): 414 to 1,351 s each on 16 vCPUs (AMD EPYC)."]}